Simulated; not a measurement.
{"formula": "PtCu3Au", "space_group": "C2/c", "property": "relaxed structure and formation energy", "method": {"name": "r²SCAN", "program": "dft", "known_error": "On alloys and other crystals with few anions or none in our tests, it missed measured formation enthalpies by 0.05 eV per atom and volumes by 1.5% on average. Its competing phases and elements may have used any of our builds. Put on one zero, their energies agreed within 0.13 meV per atom in nine of ten, but about one magnetic run in fifty ended in another state."}, "notes": ["A learned potential took the relaxation's first steps, and DFT finished it. No distortion of lower symmetry was looked for, except any that an order of spins or orbitals brings, so the crystal may be unstable against one.", "The values with spin–orbit coupling rest on a further run, with no atom moved. All the others leave it out.", "The hull is built from a list of measured and predicted phases of these elements, in the same method. Most of those were relaxed by a learned potential and then loosely by DFT, which in a few left the potential's cell as it was.", "In our tests the cohesive energies of 22 transition metals missed by 0.4 eV per atom on average, and a compound carries its elements' errors in proportion.", "The states at the Fermi level are averaged over about 0.1 eV.", "A label such as Cu1 counts that element's sites, in the structure's order.", "The formation energy is relative to fcc Pt, fcc Cu and fcc Au.", "Our list of phases has no other structure of this formula, so none was compared."], "values": {"formation_energy_eV_per_atom": -0.108, "energy_above_hull_meV_per_atom": 22, "cohesive_energy_eV_per_atom": 4.27, "band_gap_eV": 0.0, "states_at_fermi_level_per_eV_per_atom": 0.3, "unenhanced_sommerfeld_coefficient_mJ_per_K2_per_mol_of_atoms": 0.7, "density_g_per_cm3": 14.32, "volume_Å3_per_atom": 13.52, "magnetic_order": "none", "formation_energy_with_spin_orbit_eV_per_atom": -0.106, "band_gap_with_spin_orbit_eV": 0.0, "states_at_fermi_level_with_spin_orbit_per_eV_per_atom": 0.32, "dimensions_of_bonding": 3, "is_polar": false, "nearest_neighbours_Å": {"Cu–Cu": 2.58, "Pt–Cu": 2.6, "Cu–Au": 2.65}, "neighbours": {"Pt": "9 Cu at 2.60 to 2.68 Å and 3 Au (2 at 2.77 and 1 at 2.84 Å) [cuboctahedron]", "Cu1": "7 Cu at 2.58 to 2.78 Å, 2 Pt at 2.63 Å and 3 Au at 2.65 Å [cuboctahedron]", "Cu2": "4 Au at 2.66 Å, 4 Pt at 2.68 Å and 4 Cu (2 at 2.77, 1 at 2.78 and 1 at 2.80 Å) [cuboctahedron]", "Cu3": "7 Cu (4 at 2.58, 2 at 2.77 and 1 at 2.80 Å), 3 Pt (1 at 2.60 and 2 at 2.64 Å) and 2 Au at 2.65 Å [cuboctahedron]", "Au": "9 Cu (5 at 2.65 and 4 at 2.66 Å) and 3 Pt (2 at 2.77 and 1 at 2.84 Å) [cuboctahedron]"}, "shortest_distances_of_other_pairs_Å": {"Au–Au": 3.95, "Pt–Pt": 3.99}, "lowest_mixture_of_other_formulas": [{"formula": "PtCu3Au2", "space_group": "Cmmm", "share_of_atoms": 0.6, "formation_energy_eV_per_atom": -0.112, "structure_is_from": "Alexandria"}, {"formula": "PtCu3", "space_group": "Pm-3m", "share_of_atoms": 0.4, "formation_energy_eV_per_atom": -0.158, "structure_is_from": "the Materials Project"}], "energy_above_that_mixture_meV_per_atom": 22}, "structure": {"cell": {"a": 4.513, "b": 13.676, "c": 4.52, "beta": 104.29}, "sites": [["Pt", "4e", 0, 0.145, 0.25], ["Cu", "4e", 0, 0.5466, 0.25], ["Cu", "4e", 0, 0.7501, 0.25], ["Cu", "4e", 0, 0.9548, 0.25], ["Au", "4e", 0, 0.3527, 0.25]], "relaxed_in": "r²SCAN", "before_relaxation": {"source": "a calculated one from the Alexandria database", "space_group": "C2/c", "cell": {"a": 4.579, "b": 13.782, "c": 4.594, "beta": 104.86}, "sites": [["Pt", "4e", 0, 0.1449, 0.25], ["Cu", "4e", 0, 0.5474, 0.25], ["Cu", "4e", 0, 0.7503, 0.25], ["Cu", "4e", 0, 0.9546, 0.25], ["Au", "4e", 0, 0.3524, 0.25]]}}, "notes_on_the_results": {"notes": ["No lower state came from starting with parallel spins."]}, "run_times": {"relaxation_and_ground_state": ["The learned potential PET-MAD, first guess at the structure, which DFT may not use (10 atoms): 9 s on 4 vCPUs (Intel Xeon).", "r²SCAN single point, 2 runs (10 atoms): 24 s (75 k-points, spin-polarised) and 45 s (240 k-points, light settings) on 4 vCPUs (Intel Xeon).", "r²SCAN single point, 3 runs (10 atoms): from 11 s to 13 s (both of those: 240 k-points, spin-polarised, light settings) on 16 vCPUs, summing to 36 s.", "r²SCAN relaxation (10 atoms, 320 k-points, 6 steps): 14 s on 16 vCPUs (AMD EPYC).", "r²SCAN single point with band energies (10 atoms, 336 k-points, bands at 481 k-points): 15 s on 16 vCPUs (AMD EPYC).", "r²SCAN single point with density of states (10 atoms, 160 k-points, 1,280-point k-mesh for the density of states): 16 s on 16 vCPUs (Intel Xeon).", "r²SCAN+SOC single point with density of states (10 atoms, 160 k-points, 1,280-point k-mesh for the density of states): 66 s on 16 vCPUs (AMD EPYC).", "Together these used 44 vCPU-minutes."]}}